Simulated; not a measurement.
{"formula": "SrMn2C2", "space_group": "I4/mmm", "property": "magnetocrystalline anisotropy and orbital moments", "method": {"name": "r²SCAN with spin–orbit coupling, in the projected form, by second variation, summed by tetrahedra", "program": "dft", "known_error": "On 20 ferromagnetic metals in our tests, given their measured structures and orders, it had the measured easy direction for 16 and the anisotropy constant within a factor of two for 10, but another order can reverse its sign. r²SCAN has no unique form for spins that can tilt. On 60 random magnets with small cells, in the DFT code but with smearing, older PAW data and coarser k-meshes, the spin–orbit part in its multicollinear form, which we trust less, differed from the projected form's by a median of 21%, and had the other sign for 6. In the projected form, second variation came within 10% of self-consistent runs for 56 of the 58 of those that had both."}, "notes": ["The anisotropy is for 0 K, and includes the dipolar energy. We haven't tested the orbital moments against measurements.", "The remaining notes are on the crystal's structure and ground state.", "r²SCAN can give a metal moments that are too large, or that the real one lacks, and can choose the wrong order."], "values": {"anisotropy_constant_MJ_per_m3": 2.28, "anisotropy_energy_meV_per_magnetic_atom": 0.48, "easy_axis": "c", "direction_is_clear_of_the_k_point_error": true, "orbital_moments_μB": {"spins along c": {"Mn": 0.023}, "spins along a": {"Mn": 0.011}}}, "structure": {"cell": {"a": 3.473, "c": 11.144}, "sites": [["Sr", "2a", 0, 0, 0], ["Mn", "4d", 0, 0.5, 0.25], ["C", "4e", 0, 0, 0.337]], "relaxed_in": "r²SCAN", "starting_structure": "a calculated one from the Alexandria database"}, "ground_state": {"method": "r²SCAN", "program": "dft", "energy_above_hull_meV_per_atom": 46, "magnetic_order": "antiferromagnetic"}, "notes_on_the_results": {"notes": ["In the calculated order, spins are parallel out to 5.49 Å, and opposed in all of the Mn–Mn pairs at 5.57 Å and in all at 6.09 Å. The real crystal's pattern can be another.", "Spin–orbit coupling is added to the collinear state by second variation. In r²SCAN the spin moments within atomic spheres are Mn ±1.95, C ±0.16 μB.", "The easy axis is c. Spins at right angles to it, along a, cost 0.48 meV per magnetic atom more, so K = 2.28 MJ/m³, to within about 0.02 from the k-points and how they are summed.", "In meV per magnetic atom, the energy along a less that along c is made of +0.58 from spin–orbit coupling in second variation with smearing, +0.00 from removing the smearing and −0.10 from the dipolar fields between the atoms (without a sample's shape). Half the change in each element's spin–orbit energy is Sr +0.02, Mn +0.55, C +0.00. That splits what two elements cause together equally between them, and would add up to the first part if second order were exact.", "Orbital moments are means over a site's atoms, projected on orthogonalised (Löwdin) atomic orbitals, in second variation, and positive where parallel to the atom's spin.", "The dipolar part is summed over the spin density of the run without spin–orbit coupling. It leaves out each atom's field on itself, taking an atom to be all the points that lie nearest to it. With touching spheres as the atoms, it would be −0.09 meV per magnetic atom, in place of −0.10.", "In its projected form, r²SCAN sees the spin density only along the direction that is being tested, so a tilt of the spins away from that direction has no exchange field.", "The finest k-mesh has 2,304 points. The directions' energies are summed on it by tetrahedra, which have no smearing but converge more slowly with the k-mesh. The density, the spin and orbital moments and the elements' shares have a Gaussian smearing of 0.1 eV. The PAW data and the cutoff, of 528 eV, are the defaults of the DFT code."]}, "run_times": {"this_property": ["r²SCAN single point (10 atoms, 288 k-points, spin-polarised): 18 s on 4 vCPUs (Intel Xeon).", "NumPy and SciPy, dipolar sum over the spin density: 5 s on 4 vCPUs (Intel Xeon).", "r²SCAN single point with force-theorem magnetic anisotropy, continued from the converged state (10 atoms, 288 k-points, 2,304-point k-mesh for the non-self-consistent bands, spin-polarised): 3.1 min on 4 vCPUs (Intel Xeon).", "Together these used 14 vCPU-minutes."]}}